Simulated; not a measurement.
{"formula": "HfTe6Cl6", "space_group": "Pbcm", "property": "refractive index and optical absorption", "method": {"name": "r²SCAN+rVV10 by independent particles, moved to HSE06's gap, without excitons, local fields, phonons or spin–orbit coupling", "program": "dft", "known_error": "In our tests on 54 crystals with direct gaps over 1.2 eV, it missed the refractive index measured below the gap by 3% on average, while Abbe numbers were about a quarter too high, and absorption near the edge was often only half the measured."}, "notes": ["Local fields would lower the index and the absorption most for light polarised perpendicular to its chains. If p, d or f levels of Te form a band edge, spin–orbit coupling mixes them, which can brighten a weak or forbidden transition, though not one that parity forbids.", "The onsets share the error of HSE06's gap. In our tests on 150 semiconductors to which it gave 1 to 4 eV, HSE06 missed the measured gap by 0.3 eV on average, and was up to about 1 eV too narrow in ionic ones.", "The remaining notes are on the crystal's structure and ground state.", "The gap in r²SCAN+rVV10 is typically 20 to 30% too narrow, by our tests."], "caution": "Some of these results are doubtful; see the notes after them.", "structure": {"cell": {"a": 10.936, "b": 10.929, "c": 13.167}, "sites": [["Hf", "4d", 0.2373, 0.2018, 0.25], ["Te", "4c", 0.516, 0.25, 0], ["Te", "4d", 0.2296, 0.7637, 0.25], ["Te", "8e", 0.1143, 0.6296, 0.5255], ["Te", "8e", 0.3207, 0.5985, 0.1011], ["Cl", "4d", 0.0677, 0.0578, 0.25], ["Cl", "4d", 0.4127, 0.337, 0.25], ["Cl", "8e", 0.1434, 0.1708, 0.6183], ["Cl", "8e", 0.3414, 0.0747, 0.1198]], "relaxed_in": "r²SCAN+rVV10", "starting_structure": "a measured one from the Crystallography Open Database"}, "values": {"refractive_index_at_long_wavelengths": 2.75, "electronic_permittivity": 7.58, "refractive_index_at_589_nm": 3.02, "refractive_index_at_589_nm_by_polarisation": {"along a": 3.05, "along b": 2.92, "along c": 3.39}, "birefringence_at_long_wavelengths": 0.455, "birefringence_at_589_nm": 0.473, "abbe_number": null, "onset_of_direct_absorption_at_1_per_μm_eV": 1.93, "onset_above_band_gap_eV": 0.08, "onset_of_direct_absorption_at_10_per_μm_eV": 1.98, "direct_absorption_at_589_nm_per_μm": 18, "efficiency_of_an_ideal_solar_cell_0.5_μm_thick_by_direct_absorption_percent": 23.4}, "ground_state": {"method": "r²SCAN+rVV10", "program": "dft", "energy_above_hull_meV_per_atom": 0, "magnetic_order": "none"}, "notes_on_the_results": {"notes": ["Every transition is moved up by 0.52 eV, which makes the least direct gap 1.90 eV, as in HSE06. The band gap in HSE06 is 1.85 eV, and without phonons nothing is absorbed between the two.", "The transition across r²SCAN+rVV10's least direct gap, at Γ, is forbidden or nearly so: its Kane energy 2|p|²/m is under 0.01 eV. The first transition at that point whose mean Kane energy is 1 eV or more lies 0.25 eV higher. But absorption is strong just above that gap, so the transition across the least direct gap doesn't describe the edge.", "The polarisations' onsets lie close together: their spread, from where one reaches 1 per μm to where all do, is 0.03 eV.", "Up to 9 eV, the mean ε₂, smoothed by 0.1 eV, has a peak of 9.8 at 4.4 eV.", "Light of 589 nm lies above the direct gap, so the index there is the real part of a complex one, which we haven't tested and which can change fast with the wavelength. The mean index doesn't rise from 656 nm to 486, where it is 3.46 and 2.77, so it has no Abbe number.", "Sunlight (AM1.5G) offers 18.2 mA/cm² above the band gap of 1.85 eV, of which a film 500 nm thick on a mirror, with no reflection at its front, absorbs 16.4. With only the radiative loss of a perfect absorber with that gap, a film's efficiency would be 23.4%.", "Spin–orbit coupling, which is left out, narrows the least direct gap by 0.12 eV, and may move the onsets by as much."]}, "run_times": {"this_property": ["HSE06 single point with band energies (52 atoms, 4 k-points, bands at 1 k-point): 62 s on 32 vCPUs (Intel Xeon).", "r²SCAN+rVV10 single point with independent-particle optics (52 atoms, 3×3×3 k-mesh, 621 bands, k·p interpolation between the k-points): 3.2 min on 16 vCPUs (Intel Xeon).", "r²SCAN+rVV10 single point with independent-particle optics (52 atoms, 3×3×3 k-mesh, 1 k-point for the optics, 101 empty bands): 2.1 min on 16 vCPUs (Intel Xeon).", "Together these used 2.0 vCPU-hours."]}}